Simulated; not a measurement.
{"formula": "BaSrZn2O2Te2", "space_group": "P3m1", "property": "relaxed structure and formation energy", "method": {"name": "r²SCAN", "program": "dft", "known_error": "On compounds other than oxides and halides in our tests, it missed measured formation enthalpies by 0.06 eV per atom and volumes by 1.6% on average. Its competing phases and elements may have used any of our builds. Put on one zero, their energies agreed within 0.13 meV per atom in nine of ten, but about one magnetic run in fifty ended in another state."}, "notes": ["A learned potential took the relaxation's first steps, and DFT finished it. No distortion of lower symmetry was looked for, except any that an order of spins or orbitals brings, so the crystal may be unstable against one.", "The values with spin–orbit coupling rest on a further run, with no atom moved. All the others leave it out.", "The hull is built from a list of measured and predicted phases of these elements, in the same method. Most of those were relaxed by a learned potential and then loosely by DFT, which in a few left the potential's cell as it was.", "A label such as Zn1 counts that element's sites, in the structure's order.", "Our list of phases has no other structure of this formula, so none was compared.", "The gap in r²SCAN is typically 20 to 30% too narrow, by our tests.", "With spin–orbit coupling a gap in r²SCAN is usually too narrow, so it needn't be nearer the real one than the gap without."], "structure": {"cell": {"a": 4.253, "c": 12.599}, "sites": [["Ba", "1a", 0, 0, 0], ["Sr", "1b", "1/3", "2/3", 0.5003], ["Zn", "1c", "2/3", "1/3", 0.3066], ["Zn", "1c", "2/3", "1/3", 0.7916], ["O", "1c", "2/3", "1/3", 0.4566], ["O", "1c", "2/3", "1/3", 0.942], ["Te", "1a", 0, 0, 0.7074], ["Te", "1b", "1/3", "2/3", 0.222]], "relaxed_in": "r²SCAN", "before_relaxation": {"source": "a calculated one from the Open Quantum Materials Database", "space_group": "P3m1", "cell": {"a": 4.262, "c": 12.632}, "sites": [["Ba", "1a", 0, 0, 0], ["Sr", "1b", "1/3", "2/3", 0.4991], ["Zn", "1c", "2/3", "1/3", 0.3047], ["Zn", "1c", "2/3", "1/3", 0.789], ["O", "1c", "2/3", "1/3", 0.4566], ["O", "1c", "2/3", "1/3", 0.9414], ["Te", "1a", 0, 0, 0.7041], ["Te", "1b", "1/3", "2/3", 0.2192]]}}, "values": {"formation_energy_eV_per_atom": -1.83, "energy_above_hull_meV_per_atom": 29, "cohesive_energy_eV_per_atom": 3.95, "band_gap_eV": 2.54, "gap_is_direct": true, "least_direct_gap_eV": 2.54, "density_g_per_cm3": 5.41, "volume_Å3_per_atom": 24.67, "magnetic_order": "none", "formation_energy_with_spin_orbit_eV_per_atom": -1.826, "band_gap_with_spin_orbit_eV": 2.29, "least_direct_gap_with_spin_orbit_eV": 2.29, "dimensions_of_bonding": 3, "is_polar": true, "nearest_neighbours_Å": {"Zn–O": 1.89, "Sr–O": 2.52, "Ba–O": 2.56, "Zn–Te": 2.68}, "neighbours": {"Ba": "3 O at 2.56 Å, 3 Zn at 3.60 Å and 4 Te (1 at 3.69 and 3 at 3.72 Å)", "Sr": "3 O at 2.52 Å, 3 Zn at 3.46 Å and 4 Te (1 at 3.51 and 3 at 3.58 Å)", "Zn1 and Zn2": "1 O at 1.89 Å and 3 Te at 2.68 Å [ZnOTe₃ tetrahedron, angles 105 to 113°]", "O1": "1 Zn at 1.89 Å and 3 Sr at 2.52 Å", "O2": "1 Zn at 1.89 Å and 3 Ba at 2.56 Å", "Te1": "3 Zn at 2.68 Å, 3 Sr at 3.58 Å and 1 Ba at 3.69 Å", "Te2": "3 Zn at 2.68 Å, 1 Sr at 3.51 Å and 3 Ba at 3.72 Å"}, "lowest_mixture_of_other_formulas": [{"formula": "ZnO", "space_group": "P6_3mc", "share_of_atoms": 0.5, "formation_energy_eV_per_atom": -1.636, "structure_is_from": "the Materials Project"}, {"formula": "BaTe", "space_group": "Fm-3m", "share_of_atoms": 0.25, "formation_energy_eV_per_atom": -2.121, "structure_is_from": "the Materials Project"}, {"formula": "SrTe", "space_group": "Fm-3m", "share_of_atoms": 0.25, "formation_energy_eV_per_atom": -2.041, "structure_is_from": "the Materials Project"}], "energy_above_that_mixture_meV_per_atom": 29}, "notes_on_the_results": {"notes": ["Through its 3 O and 4 Te, Ba shares edges with 6 Ba and 6 Zn, and corners with 6 Sr and 3 Zn. Through its 3 O and 4 Te, Sr shares edges with 6 Sr and 6 Zn, and corners with 6 Ba and 3 Zn. Through its 1 O and 3 Te, Zn1 shares edges with 3 Ba and 3 Sr, and corners with 3 Ba and 6 Zn (Zn–Te–Zn 105°). Through its 1 O and 3 Te, Zn2 shares edges with 3 Ba and 3 Sr, and corners with 3 Sr and 6 Zn (Zn–Te–Zn 105°).", "The formation energy is relative to bcc Ba, fcc Sr (ferromagnetic in r²SCAN, unlike the real metal; the moments lower that metal by about 8 meV per Sr atom), hcp Zn, O₂ molecules and trigonal Te.", "No moments survive from a start with parallel spins.", "The band gap is direct, at Γ."]}, "run_times": {"relaxation_and_ground_state": ["The learned potential PET-MAD, first guess at the structure, which DFT may not use (8 atoms): 17 s on 4 vCPUs (AMD EPYC).", "r²SCAN single point, 3 runs (8 atoms): from 6 s (36 k-points) to 19 s (54 k-points, spin-polarised) on 4 vCPUs (AMD EPYC), summing to 37 s.", "r²SCAN relaxation (8 atoms, 54 k-points, 6 steps): 20 s on 4 vCPUs (AMD EPYC).", "r²SCAN single point with band energies, 2 runs (8 atoms, 54 k-points): 9 s (bands at 4 k-points) and 16 s (bands at 57 k-points) on 4 vCPUs (AMD EPYC).", "r²SCAN+SOC single point with band energies (8 atoms, 36 k-points, bands at 6 k-points): 15 s on 4 vCPUs (AMD EPYC).", "r²SCAN+SOC single point with band energies (8 atoms, 36 k-points, with a search for the band edges over many further k-points): 14 s on 16 vCPUs (AMD EPYC).", "Together these used 11 vCPU-minutes."]}}